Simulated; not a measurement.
{"material": "amorphous SiO₂/largely crystalline HfO₂ with an oxide layer of 50% Tm and 50% Y", "family": "dipole layers between amorphous silica and largely crystalline hafnia", "design": {"dopant": "Y", "codopant": "Tm", "share": 50}, "added_cations_1e14_per_cm2": {"Tm": 3.63, "Y": 3.63}, "method": "Learned potentials made this structure. NEP89 quenched the two films, and PET-MAD relaxed them, and then, with every mass set to 25 u, melted the middle of the stack at 5000 K, held it at 3200 K for 4.5 ps, cooled it to 1400 K in 9 ps and then to 100 K, and relaxed it. r²SCAN in our DFT code at 500 eV (PAW, Γ point, dipole correction) then relaxed it for up to 12 steps, towards 0.12 eV/Å. Atoms tagged 0 stayed where the potentials put them, and those tagged 2 moved as one body. The undoped stacks' and crystalline oxides' values were calculated beforehand in our DFT code, with the same PAW files. A threshold shift is the vacuum step of a blank, which is the same stack with a layer of HfO₂, less this stack's. The learned potential is poor for open 4f shells, so it melted Lu in place of Tm, and only the DFT relaxation tells the two apart. There Tm is trivalent, with its 4f electrons held in the core, so their levels are left out of the gap.", "check_against_measurements": "This method missed its check: for six elements, differences between mean shifts were 0.32 V off, where 0.25 was allowed and predicting no change gives 0.44. That supports a large change's direction, and not its size. The other quantities are unchecked. No measured shift was compared for Tm. Measured with Y alone, in other stacks: −0.14 V for 0.1 nm of its oxide, and −0.22 V for 0.7 nm (Zheng et al., IEEE Transactions on Electron Devices, 2022).", "limits": "There is no silicon channel, gate metal or fixed charge, and the layer was put at the interface by hand. The potentials have no explicit long-range electrostatics. PET-MAD's energies favour large dipoles more than r²SCAN's do, so it probably exaggerates differences between layers. The slab's free faces can set its gap. The melt's height is fixed by an assumed volume for each oxide, which the added thickness mostly repeats.", "note": "This is one small glass. Its step scatters from glass to glass by 0.6 to 1.2 V, depending on the layer, so only the mean of many is a prediction. A state's shares are as our DFT code divides it among the atoms, and another division would give other shares.", "caution": "Some of these results are doubtful; see the notes after them.", "zero_of_the_shifts": "The blank only adds HfO₂ to HfO₂, which should shift nothing, yet its vacuum step lies 0.26 ± 0.05 V from that of the stack with no layer, for an unknown cause. So the zero of these shifts is unsure by about that much, and those from the blank were mostly more negative than the measured ones.", "threshold_shift_of_all_cells_V": {"mean": -0.305, "standard_error": 0.077, "cells": 127, "mean_from_the_stack_with_no_layer": -0.043}, "r2SCAN": {"vacuum_step_hafnia_less_silica_eV": -1.192, "slab_gap_eV": 3.949, "highest_filled_state_shares": {"O": 0.95, "Si": 0.02, "Hf": 0.0, "Tm": 0.01, "Y": 0.01}, "lowest_empty_state_shares": {"O": 0.4, "Si": 0.0, "Hf": 0.6, "Tm": 0.0, "Y": 0.0}, "threshold_shift_V": 0.226, "largest_force_left_eV_per_angstrom": 2.767, "dopants": {"Tm": {"effective_coordination_number": 5.21, "oxygen_bond_angstrom": 2.195, "share_of_its_oxygens_on_Si": 0.53, "share_of_its_oxygens_on_Hf": 0.42}, "Y": {"effective_coordination_number": 6.01, "oxygen_bond_angstrom": 2.294, "share_of_its_oxygens_on_Si": 0.43, "share_of_its_oxygens_on_Hf": 0.57}}, "Si_O_Si_bridges": 42, "oxygens_on_one_Si": 12, "O_O_bonds": 0}, "HSE06_on_that_structure": {"vacuum_step_hafnia_less_silica_eV": -1.3, "slab_gap_eV": 5.05}, "structure_from_the_learned_potentials": {"cell_angstrom": [10.5, 10.5, 29.0], "elements": "O Si Si Si O O O Si O O O O O O O Si O O Si Si O O Si O O Si O O Si O Si O Si O Si O O O Si O O O O O Si Si O O O Si O O O O Si O O Si O O O O O Si O Si O Si Si Si O O O O Hf O O O Hf Hf O Hf O Hf Hf O O Hf O O O O Hf O O O O Hf Hf O O O Hf O O Hf O O O O Hf O Hf Hf O O Hf Hf Hf O O O O O O O O O Hf O O Hf Hf Hf Hf O O O O Hf O O O O O Tm O Tm O O O Tm O Y Y Tm O O O O O O Y Y", "tags": "00010101100101010011101101110001011110000001000010010101011110101100010112121211111222221212111212222222112122211212121121221211112122121122211111111111111111111111", "positions_angstrom": [[7.743, 0.365, 5.578], [9.655, 6.299, 8.197], [7.18, 1.645, 6.453], [10.494, 6.818, 10.877], [1.966, 5.513, 5.78], [2.728, 3.868, 9.748], [10.245, 7.582, 7.412], [1.918, 9.235, 10.287], [1.398, 0.141, 10.896], [6.762, 8.245, 5.384], [7.498, 1.3, 8.031], [9.368, 0.756, 10.221], [8.402, 5.485, 7.546], [6.184, 0.241, 14.858], [0.429, 5.288, 8.118], [8.307, 0.02, 11.217], [3.124, 0.401, 6.804], [3.268, 7.054, 7.542], [9.526, 8.437, 13.008], [2.276, 4.652, 11.072], [6.258, 5.095, 11.735], [9.973, 4.476, 5.826], [5.029, 5.974, 11.291], [3.709, 9.305, 13.77], [5.882, 6.712, 7.371], [7.48, 7.262, 14.909], [5.096, 7.382, 12.218], [7.105, 10.149, 10.173], [1.796, 0.036, 7.674], [5.55, 1.588, 6.254], [4.544, 6.226, 8.129], [0.793, 8.148, 10.472], [3.195, 3.532, 8.221], [9.342, 6.601, 9.755], [0.314, 2.906, 12.393], [7.745, 0.749, 12.552], [9.474, 3.709, 12.687], [1.057, 1.199, 8.569], [6.973, 10.341, 8.58], [4.412, 6.795, 5.244], [4.245, 4.676, 7.747], [9.366, 8.758, 5.392], [4.045, 2.17, 8.33], [3.582, 5.347, 11.734], [7.913, 9.271, 5.973], [8.308, 4.665, 6.149], [7.144, 5.593, 5.345], [2.264, 9.379, 8.72], [1.714, 3.861, 12.4], [2.872, 6.86, 5.965], [5.365, 10.351, 8.222], [4.821, 6.39, 9.724], [7.734, 9.245, 7.621], [3.214, 8.789, 11.163], [6.051, 6.814, 5.759], [0.452, 2.6, 10.783], [7.751, 3.126, 6.123], [3.967, 8.441, 12.509], [9.075, 9.195, 11.662], [0.149, 9.118, 13.913], [1.379, 9.368, 18.237], [1.903, 3.441, 7.209], [9.932, 6.956, 12.392], [0.908, 4.65, 6.686], [1.086, 5.66, 10.764], [7.441, 1.039, 14.183], [0.64, 10.018, 6.703], [0.274, 8.526, 6.212], [4.538, 0.976, 7.372], [0.423, 1.178, 10.071], [1.712, 7.989, 5.574], [8.168, 7.697, 16.312], [5.96, 6.094, 17.866], [2.257, 5.78, 21.935], [10.16, 2.358, 19.648], [10.23, 2.285, 21.728], [5.875, 7.387, 15.084], [2.258, 9.281, 21.938], [4.924, 2.294, 19.483], [4.802, 5.882, 19.518], [6.03, 0.582, 20.136], [9.951, 5.795, 19.674], [3.683, 7.64, 19.452], [3.724, 9.28, 23.335], [6.388, 0.537, 22.233], [7.503, 2.288, 21.936], [4.975, 5.786, 21.751], [6.388, 7.535, 22.233], [8.82, 2.046, 18.234], [5.018, 0.534, 23.708], [8.53, 3.87, 16.444], [7.834, 4.037, 23.752], [10.307, 9.146, 19.608], [6.194, 4.034, 19.972], [0.963, 3.984, 20.103], [7.5, 9.286, 21.938], [3.133, 6.195, 14.656], [3.723, 2.279, 23.335], [8.98, 2.285, 23.316], [10.272, 7.535, 23.683], [7.832, 0.538, 23.751], [10.229, 5.784, 21.728], [3.722, 5.78, 23.333], [4.975, 9.285, 21.752], [0.779, 5.557, 18.112], [2.27, 0.691, 17.742], [2.575, 7.529, 23.751], [8.962, 9.326, 18.161], [2.576, 4.03, 23.751], [5.019, 7.531, 23.708], [1.144, 0.53, 22.216], [4.607, 4.233, 15.582], [2.029, 7.413, 17.919], [1.143, 4.03, 22.213], [0.526, 0.541, 20.078], [2.575, 0.53, 23.756], [7.641, 3.77, 18.251], [8.98, 5.784, 23.315], [2.229, 4.015, 18.456], [3.68, 4.075, 19.822], [10.274, 4.032, 23.684], [0.946, 7.437, 19.96], [10.271, 0.535, 23.684], [5.019, 4.034, 23.709], [6.205, 7.538, 20.082], [4.976, 2.287, 21.752], [3.631, 0.362, 19.253], [8.562, 5.828, 18.14], [4.929, 9.342, 19.619], [8.031, 5.805, 14.532], [2.258, 2.279, 21.937], [4.465, 6.146, 16.066], [1.143, 7.531, 22.213], [8.979, 9.284, 23.316], [7.53, 7.666, 18.391], [7.502, 5.785, 21.936], [0.946, 2.366, 18.04], [8.927, 4.009, 19.861], [7.833, 7.534, 23.75], [6.388, 4.036, 22.234], [10.228, 9.285, 21.728], [6.076, 2.507, 17.841], [3.542, 7.95, 16.702], [0.772, 4.007, 15.679], [8.128, 8.335, 13.867], [5.024, 9.288, 15.942], [0.621, 1.724, 13.41], [7.568, 4.272, 13.175], [3.562, 0.274, 16.28], [8.746, 0.79, 15.119], [0.888, 0.534, 16.113], [2.068, 0.43, 14.314], [3.324, 2.084, 14.376], [9.874, 9.354, 16.08], [2.593, 4.131, 14.462], [9.955, 2.303, 16.207], [6.877, 2.579, 14.221], [5.988, 9.077, 17.903], [8.907, 7.556, 19.932], [3.323, 5.621, 17.791], [0.556, 7.539, 16.493], [3.456, 2.486, 17.802], [5.012, 2.149, 15.795], [9.864, 5.652, 16.223]]}, "structure_after_r2SCAN": {"cell_angstrom": [10.5, 10.5, 29.0], "elements": "O Si Si Si O O O Si O O O O O O O Si O O Si Si O O Si O O Si O O Si O Si O Si O Si O O O Si O O O O O Si Si O O O Si O O O O Si O O Si O O O O O Si O Si O Si Si Si O O O O Hf O O O Hf Hf O Hf O Hf Hf O O Hf O O O O Hf O O O O Hf Hf O O O Hf O O Hf O O O O Hf O Hf Hf O O Hf Hf Hf O O O O O O O O O Hf O O Hf Hf Hf Hf O O O O Hf O O O O O Tm O Tm O O O Tm O Y Y Tm O O O O O O Y Y", "tags": "00010101100101010011101101110001011110000001000010010101011110101100010112121211111222221212111212222222112122211212121121221211112122121122211111111111111111111111", "positions_angstrom": [[7.743, 0.365, 5.578], [9.655, 6.299, 8.197], [7.18, 1.645, 6.453], [10.56, 6.957, 10.745], [1.966, 5.513, 5.78], [2.669, 3.872, 9.706], [10.245, 7.582, 7.412], [1.89, 9.192, 10.312], [1.457, 0.163, 10.911], [6.762, 8.245, 5.384], [7.498, 1.3, 8.031], [9.406, 0.773, 10.088], [8.402, 5.485, 7.546], [6.21, 0.501, 14.584], [0.429, 5.288, 8.118], [8.333, 0.141, 11.12], [3.124, 0.401, 6.804], [3.268, 7.054, 7.542], [9.727, 8.669, 12.842], [2.307, 4.816, 10.926], [6.267, 5.231, 11.669], [9.973, 4.476, 5.826], [5.045, 6.092, 11.237], [3.575, 9.337, 13.666], [5.882, 6.712, 7.371], [7.643, 7.559, 14.735], [5.047, 7.495, 12.069], [7.085, 10.244, 10.169], [1.796, 0.036, 7.674], [5.55, 1.588, 6.254], [4.544, 6.226, 8.129], [0.553, 8.343, 10.16], [3.195, 3.532, 8.221], [9.336, 6.533, 9.768], [0.27, 3.144, 12.31], [7.884, 0.967, 12.425], [9.487, 4.056, 12.514], [1.057, 1.199, 8.569], [6.973, 10.341, 8.58], [4.412, 6.795, 5.244], [4.245, 4.676, 7.747], [9.366, 8.758, 5.392], [4.045, 2.17, 8.33], [3.648, 5.312, 11.657], [7.913, 9.271, 5.973], [8.308, 4.665, 6.149], [7.144, 5.593, 5.345], [2.264, 9.379, 8.72], [1.612, 4.118, 12.217], [2.872, 6.86, 5.965], [5.365, 10.351, 8.222], [4.805, 6.417, 9.684], [7.734, 9.245, 7.621], [2.832, 8.445, 11.387], [6.051, 6.814, 5.759], [0.43, 2.588, 10.796], [7.751, 3.126, 6.123], [3.65, 8.012, 12.786], [9.04, 9.281, 11.538], [0.336, 9.447, 13.66], [1.53, 9.592, 17.925], [1.903, 3.441, 7.209], [10.184, 7.176, 12.321], [0.908, 4.65, 6.686], [1.305, 5.983, 10.57], [7.53, 1.246, 14.021], [0.64, 10.018, 6.703], [0.274, 8.526, 6.212], [4.538, 0.976, 7.372], [0.467, 1.178, 10.066], [1.712, 7.989, 5.574], [8.33, 7.944, 16.131], [6.004, 6.404, 17.453], [2.436, 5.998, 21.583], [10.327, 2.584, 19.293], [10.409, 2.503, 21.376], [6.05, 7.772, 14.84], [2.437, 9.499, 21.586], [5.081, 2.532, 19.129], [4.951, 6.104, 19.194], [6.186, 0.82, 19.78], [10.069, 6.003, 19.349], [3.835, 7.828, 19.135], [3.902, 9.498, 22.983], [6.567, 0.755, 21.881], [7.682, 2.506, 21.584], [5.154, 6.004, 21.399], [6.567, 7.752, 21.881], [8.986, 2.25, 17.892], [5.197, 0.752, 23.356], [8.762, 4.093, 16.069], [8.013, 4.255, 23.4], [10.489, 9.378, 19.291], [6.367, 4.253, 19.603], [1.132, 4.193, 19.754], [7.679, 9.504, 21.586], [3.348, 6.967, 13.999], [3.902, 2.497, 22.983], [9.159, 2.503, 22.964], [10.451, 7.753, 23.33], [8.011, 0.756, 23.399], [10.408, 6.002, 21.376], [3.901, 5.998, 22.981], [5.154, 9.503, 21.4], [0.875, 5.801, 17.801], [2.376, 0.94, 17.434], [2.754, 7.747, 23.399], [9.092, 9.605, 17.922], [2.754, 4.248, 23.399], [5.198, 7.749, 23.356], [1.322, 0.748, 21.864], [4.746, 4.699, 15.036], [2.132, 7.639, 17.593], [1.322, 4.248, 21.861], [0.759, 0.784, 19.695], [2.754, 0.747, 23.404], [7.823, 3.925, 17.914], [9.159, 6.002, 22.963], [2.366, 4.262, 18.088], [3.83, 4.352, 19.451], [10.453, 4.25, 23.332], [1.103, 7.65, 19.622], [10.45, 0.752, 23.332], [5.198, 4.251, 23.357], [6.361, 7.72, 19.756], [5.155, 2.505, 21.4], [3.778, 0.584, 18.909], [8.612, 6.018, 17.872], [5.049, 9.575, 19.298], [8.185, 6.111, 14.365], [2.437, 2.496, 21.585], [4.664, 6.525, 15.81], [1.322, 7.749, 21.861], [9.158, 9.502, 22.964], [7.694, 7.943, 18.123], [7.681, 6.003, 21.584], [1.094, 2.622, 17.665], [9.09, 4.203, 19.546], [8.012, 7.752, 23.398], [6.567, 4.254, 21.882], [10.407, 9.502, 21.376], [6.209, 2.799, 17.44], [3.668, 8.203, 16.427], [1.031, 4.399, 15.34], [8.388, 8.59, 13.765], [5.154, 9.623, 15.745], [0.48, 2.055, 13.44], [7.583, 4.531, 13.101], [3.642, 0.59, 15.937], [8.815, 1.029, 14.976], [1.02, 0.742, 15.835], [2.162, 0.639, 13.974], [3.278, 2.472, 14.099], [9.974, 9.639, 15.835], [2.777, 4.587, 14.018], [10.242, 2.567, 15.759], [6.982, 2.788, 14.088], [6.16, 9.339, 17.671], [9.088, 7.781, 19.627], [3.405, 5.846, 17.35], [0.681, 7.796, 16.17], [3.616, 2.726, 17.486], [5.032, 2.504, 15.409], [10.018, 5.919, 15.924]]}, "notes_on_the_results": {"known_limit": "Where our DFT code holds a lanthanide's 4f shell in the core, it uses pslibrary's PAW files with an added f projector. That projector was set by agreement with VASP, so a repeat in VASP isn't wholly independent. "}, "run_times": ["melt and quench of 2 cells with the learned potential PET-MAD, 64 runs (164 atoms): 2,358 to 5,002 s each on 4 vCPUs (AMD EPYC, Intel Xeon).", "r²SCAN relaxation in our DFT code, 128 runs (164 atoms): 153 to 1,364 s each on 16 vCPUs (AMD EPYC, Intel Xeon).", "HSE06 single point in our DFT code, 4 runs (164 atoms): 832 to 1,126 s each on 16 vCPUs (AMD EPYC, Intel Xeon)."]}